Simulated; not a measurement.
{"property": "core-level binding energies and their shifts (XPS)", "surface": "bare Ta(110)", "species": "TaCl5 (tantalum pentachloride), after a reaction on the surface. It is split into Cl3Ta (bonded to the surface's Ta) and 2 × Cl (bonded to the surface's Ta). Within the adsorbate 2 Ta–Cl bonds opened.", "structure_from": "r²SCAN+rVV10 in our DFT code relaxed it, after a search with a learned potential. That search was for the whole adsorbate and met this product on the way, so other products may lie lower, and the barrier to it wasn't calculated. In that functional it lies at -6.63 eV from the clean slab and the free adsorbate.", "series": ["Core levels of the products of the adsorption of the compounds MCl5 on bare Ta(110), changing the central atom M", "Core levels of the products of the adsorption of TaCl5 on the close-packed faces of bare metals, changing the metal"], "slab": "The slab was cut from the bulk crystal, with 4 atomic layers. The lowest 2 are held at the bulk's places. Here its cell has 65 Ta and 5 Cl in all, on 1.23 nm², which makes 0.81 of the added species per nm².", "definition": "A binding energy is the energy that takes one electron out of that atom's core shell, with the other electrons relaxed and the nuclei held, as in the main line of an X-ray photoelectron spectrum (XPS). It counts from the Fermi level. For a shift from a gas, the clean face's work function is added. A shift is this line less the other, so that a positive one is a higher binding energy. Its initial-state part is the change in the depth of the shell's Kohn–Sham level without a hole, and its final-state part is the rest, which is negative where the hole is better screened. Satellites, multiplets and vibrations are left out.", "method": "Plane-wave PAW DFT in VASP 6.6.1, in r²SCAN, RPBE and PBEsol, all on that one structure, with a cutoff of 450 eV, real-space projectors, Gaussian smearing of 0.15 eV, a shifted 3×3 mesh, and the Coulomb kernel cut off across the vacuum. The PAW files are Ta_pv and Cl_GW. Each energy is the difference of two self-consistent total energies, with and without the hole (ΔSCF). The hole is spherical and has no spin, and the rest of the core is frozen. The runs have no spin. The electron goes to the Fermi level. Our own classical correction, for a charge and its mirror image with the calculated dipole, takes out the repulsion of the hole's periodic images. Charges are Bader's, from critic2, and count the hole's own. They're only a rough guide to a shift, since a hole makes its atom's basin swell, and the border between two atoms of one element moves easily. So a species' gain of Bader electrons overstates what the hole draws from the slab, most of all where its atom is bonded to the surface. A bond here is a distance within about 0.4 Å of the sum of two covalent radii.", "scale": "The calculation gives only differences, so each functional is made to match one measured line of each element, which no shift depends on: Ta 4f7/2 at 21.6 eV from the Fermi level in tantalum (as given by the X-Ray Data Booklet); Cl 2p3/2 at 207.39 eV in HCl gas (as given by Beach, 1985).", "known_errors": "Our lab check was on faces of metals, clean and with atoms or small molecules. r²SCAN missed 19 measured shifts of the substrate's own top atoms by 0.07 eV on average, or 20% of their mean size (RPBE by 0.06 eV and PBEsol by 0.06 eV), and by 0.1 at most, and had the right sign in 15 of the 15 of 0.2 eV or more. It missed 34 binding energies by 0.20 eV on average, or 0.05% (RPBE by 0.26 eV and PBEsol by 0.27 eV), and by 0.7 at most. In a change of those from one species or surface to another it missed by 0.29 eV, or 23% of the changes' mean size. That met our own marks. It had no case like this one, with such a species on this sort of substrate, so these values' errors may be larger. A transition metal's own line in a compound is less sure: r²SCAN missed 6 measured shifts of Ti, Cr, Fe and Co between gases by 0.45 eV on average, or 18% (HSE06 by 0.30 eV). On the molecules by which we chose the PAW files, r²SCAN's shifts differed on average from those of all-electron PySCF, whose whole core relaxes, by 0.19 eV for Ta (6%; 3 molecules; 0.07 eV in the final-state part alone) and 0.09 eV for Cl (3%; 7 molecules; 0.03 eV in the final-state part alone). In tests on Al, Cu or Ru, a line moved by 0.02 eV on average and 0.07 at most with the holes twice as far apart, at the same coverage (6 holes, in PBEsol); by 0.01 eV on average and 0.02 at most with a finer k-mesh (6 holes, in PBEsol); by 0.04 eV on average and 0.14 at most with a cutoff of 600 eV and exact projectors (6 holes, in r²SCAN). At the top of a tall species the holes' distance moved one by 0.11 eV. No thicker slab of a metal was tested. No shift of a surface species from a free molecule was checked against measurements, and such a one also has the error of the face's vacuum level. The lines are for this coverage, and include the field of the species in the other cells. In three PBEsol tests outside metals, a quarter of the coverage moved a line by 0.14 to 0.37 eV, or 14 to 27% of the species' change to the vacuum level. A line also depends on its structure: bonds 0.02 Å shorter moved one molecule's Hf 4f by 0.22 eV.", "not_calculated": "The lines of 1 further sort of atom in or beside the species.", "substrate": {"about": "Its own lines are of a hole in a supercell of 64 atoms of the bulk crystal, at the slab's calculated lattice. The scales' crystals have lattices of their own, so even a pure metal's line can differ a little from the one that sets its scale.", "binding_energy_eV": {"Ta 4f7/2": {"r²SCAN": 21.57, "RPBE": 21.57, "PBEsol": 21.57}}, "clean_face's_work_function_eV": {"r²SCAN": 4.89, "RPBE": 4.66, "PBEsol": 4.88}, "work_function_with_the_species_in_r²SCAN_eV": 4.55}, "lines": [{"line": "Ta 4f7/2", "atom": "Ta1", "which_is": "Ta in Cl3Ta, bonded to 3 Cl, and to 4 Ta of the surface", "atoms_like_it_with_itself": 1, "bond_lengths_ang": {"Cl": [2.3, 2.52, 2.57], "surface Ta": [2.57, 2.94, 3.0, 3.21]}, "height_over_the_clean_face's_outermost_heavy_atom_ang": 2.1, "binding_energy_eV": {"r²SCAN": 22.89, "RPBE": 22.81, "PBEsol": 22.82}, "shifts": [{"from": "the substrate's own line", "eV": {"r²SCAN": 1.32, "RPBE": 1.24, "PBEsol": 1.25}, "initial-state_part_in_r²SCAN_eV": 1.57, "final-state_part_in_r²SCAN_eV": -0.25}, {"from": "free TaCl5's Ta bonded to 5 Cl", "eV": {"r²SCAN": -6.07, "RPBE": -5.83, "PBEsol": -5.55}, "initial-state_part_in_r²SCAN_eV": -2.75, "final-state_part_in_r²SCAN_eV": -3.32}], "in_r²SCAN": {"bader_charge_without_and_with_the_hole_e": [0.82, 0.34], "species'_gain_of_bader_electrons_with_the_hole": 1.34, "correction_for_the_hole's_images_already_included_eV": 0.0}}, {"line": "Cl 2p3/2", "atom": "Cl2", "which_is": "Cl, bonded to 4 Ta of the surface", "atoms_like_it_with_itself": 1, "bond_lengths_ang": {"surface Ta": [2.54, 2.54, 2.82, 2.97]}, "height_over_the_clean_face's_outermost_heavy_atom_ang": 1.9, "binding_energy_eV": {"r²SCAN": 199.88, "RPBE": 199.87, "PBEsol": 199.89}, "shifts": [{"from": "free TaCl5's Cl bonded to Ta (the mean of 5 such atoms, at 205.97 eV in r²SCAN, which lie from 205.54 to 206.26)", "eV": {"r²SCAN": -1.2, "RPBE": -1.32, "PBEsol": -1.19}, "initial-state_part_in_r²SCAN_eV": 1.3, "final-state_part_in_r²SCAN_eV": -2.5}], "in_r²SCAN": {"bader_charge_without_and_with_the_hole_e": [-0.72, -0.16], "species'_gain_of_bader_electrons_with_the_hole": 0.51, "correction_for_the_hole's_images_already_included_eV": 0.0}}, {"line": "Cl 2p3/2", "atom": "Cl3", "which_is": "Cl, bonded to 3 Ta of the surface", "atoms_like_it_with_itself": 1, "bond_lengths_ang": {"surface Ta": [2.55, 2.57, 2.58]}, "height_over_the_clean_face's_outermost_heavy_atom_ang": 1.9, "binding_energy_eV": {"r²SCAN": 199.67, "RPBE": 199.71, "PBEsol": 199.73}, "shifts": [{"from": "free TaCl5's Cl bonded to Ta (the mean of 5 such atoms, at 205.97 eV in r²SCAN, which lie from 205.54 to 206.26)", "eV": {"r²SCAN": -1.4, "RPBE": -1.49, "PBEsol": -1.35}, "initial-state_part_in_r²SCAN_eV": 1.05, "final-state_part_in_r²SCAN_eV": -2.45}], "in_r²SCAN": {"bader_charge_without_and_with_the_hole_e": [-0.71, -0.16], "species'_gain_of_bader_electrons_with_the_hole": 0.51, "correction_for_the_hole's_images_already_included_eV": 0.0}}, {"line": "Cl 2p3/2", "atom": "Cl4", "which_is": "Cl in Cl3Ta, bonded to Ta, and to 3 Ta of the surface", "atoms_like_it_with_itself": 2, "bond_lengths_ang": {"Ta": [2.52], "surface Ta": [2.6, 2.63, 2.82]}, "height_over_the_clean_face's_outermost_heavy_atom_ang": 2.1, "binding_energy_eV": {"r²SCAN": 200.21, "RPBE": 200.22, "PBEsol": 200.23}, "shifts": [{"from": "free TaCl5's Cl bonded to Ta (the mean of 5 such atoms, at 205.97 eV in r²SCAN, which lie from 205.54 to 206.26)", "eV": {"r²SCAN": -0.87, "RPBE": -0.98, "PBEsol": -0.85}, "initial-state_part_in_r²SCAN_eV": 1.7, "final-state_part_in_r²SCAN_eV": -2.57}], "in_r²SCAN": {"bader_charge_without_and_with_the_hole_e": [-0.75, -0.22], "species'_gain_of_bader_electrons_with_the_hole": 0.68, "range_of_the_like_atoms'_initial-state_shifts_from_this_one_eV": [0.0, 0.11], "correction_for_the_hole's_images_already_included_eV": 0.0}}, {"line": "Cl 2p3/2", "atom": "Cl5", "which_is": "Cl in Cl3Ta, bonded to Ta", "atoms_like_it_with_itself": 1, "bond_lengths_ang": {"Ta": [2.3]}, "height_over_the_clean_face's_outermost_heavy_atom_ang": 3.8, "binding_energy_eV": {"r²SCAN": 198.63, "RPBE": 198.68, "PBEsol": 198.66}, "shifts": [{"from": "free TaCl5's Cl bonded to Ta (the mean of 5 such atoms, at 205.97 eV in r²SCAN, which lie from 205.54 to 206.26)", "eV": {"r²SCAN": -2.45, "RPBE": -2.52, "PBEsol": -2.42}, "initial-state_part_in_r²SCAN_eV": -0.34, "final-state_part_in_r²SCAN_eV": -2.11}], "in_r²SCAN": {"bader_charge_without_and_with_the_hole_e": [-0.61, -0.02], "species'_gain_of_bader_electrons_with_the_hole": 0.84, "correction_for_the_hole's_images_already_included_eV": -0.05}}, {"line": "Ta 4f7/2", "atom": "Ta6", "which_is": "surface Ta bonded to 10 Ta, and to 2 Cl and Ta of the species", "atoms_like_it_with_itself": 1, "bond_lengths_ang": {"Ta": "2.74 to 3.44", "species Cl": [2.63, 2.66], "species Ta": [2.94]}, "height_over_the_clean_face's_outermost_heavy_atom_ang": 0.0, "binding_energy_eV": {"r²SCAN": 21.94, "RPBE": 21.94, "PBEsol": 21.95}, "shifts": [{"from": "the substrate's own line", "eV": {"r²SCAN": 0.38, "RPBE": 0.37, "PBEsol": 0.38}, "initial-state_part_in_r²SCAN_eV": 0.41, "final-state_part_in_r²SCAN_eV": -0.03}], "in_r²SCAN": {"bader_charge_without_and_with_the_hole_e": [0.21, -0.5], "correction_for_the_hole's_images_already_included_eV": 0.0}}, {"line": "Ta 4f7/2", "atom": "Ta7", "which_is": "surface Ta bonded to 10 Ta, and to 2 Cl of the species", "atoms_like_it_with_itself": 2, "bond_lengths_ang": {"Ta": "2.81 to 3.37", "species Cl": [2.82, 2.82]}, "height_over_the_clean_face's_outermost_heavy_atom_ang": 0.1, "binding_energy_eV": {"r²SCAN": 22.2, "RPBE": 22.16, "PBEsol": 22.17}, "shifts": [{"from": "the substrate's own line", "eV": {"r²SCAN": 0.63, "RPBE": 0.6, "PBEsol": 0.61}, "initial-state_part_in_r²SCAN_eV": 0.76, "final-state_part_in_r²SCAN_eV": -0.13}], "in_r²SCAN": {"bader_charge_without_and_with_the_hole_e": [0.12, -0.54], "range_of_the_like_atoms'_initial-state_shifts_from_this_one_eV": [0.0, 0.14], "correction_for_the_hole's_images_already_included_eV": 0.0}}, {"line": "Ta 4f7/2", "atom": "Ta8", "which_is": "surface Ta bonded to 10 Ta, and to Cl and Ta of the species", "atoms_like_it_with_itself": 2, "bond_lengths_ang": {"Ta": "2.77 to 3.42", "species Cl": [2.59], "species Ta": [3.0]}, "height_over_the_clean_face's_outermost_heavy_atom_ang": 0.1, "binding_energy_eV": {"r²SCAN": 22.07, "RPBE": 22.03, "PBEsol": 22.03}, "shifts": [{"from": "the substrate's own line", "eV": {"r²SCAN": 0.5, "RPBE": 0.46, "PBEsol": 0.46}, "initial-state_part_in_r²SCAN_eV": 0.58, "final-state_part_in_r²SCAN_eV": -0.08}], "in_r²SCAN": {"bader_charge_without_and_with_the_hole_e": [0.19, -0.56], "range_of_the_like_atoms'_initial-state_shifts_from_this_one_eV": [0.0, 0.11], "correction_for_the_hole's_images_already_included_eV": 0.0}}, {"line": "Ta 4f7/2", "atom": "Ta9", "which_is": "surface Ta bonded to 10 Ta, and to Cl of the species", "atoms_like_it_with_itself": 5, "bond_lengths_ang": {"Ta": "2.79 to 3.42", "species Cl": [2.57]}, "height_over_the_clean_face's_outermost_heavy_atom_ang": 0.1, "binding_energy_eV": {"r²SCAN": 22.09, "RPBE": 22.05, "PBEsol": 22.06}, "shifts": [{"from": "the substrate's own line", "eV": {"r²SCAN": 0.52, "RPBE": 0.49, "PBEsol": 0.49}, "initial-state_part_in_r²SCAN_eV": 0.62, "final-state_part_in_r²SCAN_eV": -0.1}], "in_r²SCAN": {"bader_charge_without_and_with_the_hole_e": [0.09, -0.59], "range_of_the_like_atoms'_initial-state_shifts_from_this_one_eV": [-0.11, 0.02], "correction_for_the_hole's_images_already_included_eV": 0.0}}], "agreement_of_the_functionals": {"shifts_whose_sign_they_agree_on": 10, "shifts_whose_sign_they_disagree_on": 0, "their_mean_span": "0.12 eV, or 8% of the shifts' mean size"}, "clean_face's_top_atoms'_binding_energies_in_r²SCAN_eV": ["Ta bonded to 10 Ta, 0.0 Å deep: 21.91", "Ta bonded to 14 Ta, 2.2 Å deep: 21.58"], "structure": {"about": "In Å, with z along the outward normal. The atoms with lines are numbered, and the rest of the species and the slab's nearest atoms follow.", "cell_ang": [[11.41, 0.0, 0.0], [-3.803, 10.757, 0.0], [0.0, 0.0, 21.0]], "atoms": ["Ta1 0.00 0.00 0.00", "Cl2 5.92 0.24 -0.21", "Cl3 7.58 -2.91 -0.15", "Cl4 2.47 0.46 0.01", "Cl5 -1.15 -1.00 1.72", "Ta6 1.33 1.61 -2.07", "Ta7 4.15 1.56 -1.97", "Ta8 -1.62 1.52 -2.01", "Ta9 6.05 -3.89 -1.97", "Cl -0.19 2.56 -0.11", "Ta 7.02 1.64 -2.02", "Ta 5.09 -1.26 -2.08", "Ta 9.03 -3.85 -2.03", "Ta -0.62 -1.23 -2.17", "Ta 7.98 -1.07 -1.92", "Ta 2.24 -1.21 -1.97", "Ta 0.37 4.30 -2.03", "Ta 2.26 2.90 -4.30", "Ta 3.26 -3.85 -2.04", "Ta -2.52 0.21 -4.30", "Ta 3.24 0.19 -4.25", "Ta 0.37 0.23 -4.34", "Ta 3.25 4.23 -2.10", "Ta 7.02 -2.48 -4.23", "Ta 5.11 2.89 -4.28", "Ta 5.12 -5.17 -4.32", "Ta -0.60 2.91 -4.28", "Ta -2.55 4.28 -2.05", "Ta -3.44 2.91 -4.32", "Ta 6.06 0.20 -4.26", "Ta 7.99 -5.16 -4.31", "Ta 6.06 4.25 -2.06", "Ta 4.17 -2.52 -4.33"]}, "run_times": ["the ground state of a slab in VASP, in PBEsol and then RPBE and then r²SCAN (70 atoms): 1,400 s on 16 vCPUs (AMD EPYC).", "a core hole of a slab in VASP, in PBEsol and then RPBE and then r²SCAN, 9 runs (70 atoms): 1,592 to 4,359 s each on 16 vCPUs (AMD EPYC, Intel Xeon)."]}